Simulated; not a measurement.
{"formula": "NbNi4Zn3", "space_group": "R-3m", "property": "electric field gradients and quadrupole couplings", "method": {"name": "r²SCAN", "program": "our DFT code", "known_error": "In our tests on 74 crystals, 83 quadrupole couplings of various elements lay typically 10% from the measured ones, and within 25% four times in five, though small ones can be far off."}, "notes": ["The gradients are for atoms at rest. Vzz is the tensor's principal value of largest size. A coupling is the size of eQVzz/h, for the isotope's tabulated quadrupole moment Q (Stone, IAEA, INDC(NDS)-0833, 2021). A site's number counts its element's sites in the structure's order."], "caution": "Some of these results are doubtful; see the notes after them.", "structure": {"cell": {"a": 4.141, "c": 19.896}, "sites": [["Nb", "3a", 0, 0, 0], ["Ni", "6c", 0, 0, 0.1254], ["Ni", "6c", 0, 0, 0.3767], ["Zn", "3b", 0, 0, 0.5], ["Zn", "6c", 0, 0, 0.2497]], "relaxed_in": "r²SCAN", "starting_structure": "a calculated one from the Alexandria database"}, "values": {"sites": {"Nb": {"Vzz_1e21_V_per_m2": 2.5, "asymmetry": 0.0, "Vzz_axis": "along c (towards a neighbouring Ni)", "isotope": "93Nb", "quadrupole_coupling_size_MHz": 19.4, "highest_NQR_line_MHz": 3.23}, "Ni1": {"Vzz_1e21_V_per_m2": 5.13, "asymmetry": 0.0, "isotope": "61Ni", "quadrupole_coupling_size_MHz": 20.1, "highest_NQR_line_MHz": 10.0}, "Ni2": {"Vzz_1e21_V_per_m2": -1.35, "asymmetry": 0.0, "isotope": "61Ni", "quadrupole_coupling_size_MHz": 5.29, "highest_NQR_line_MHz": 2.65}, "Zn1": {"Vzz_1e21_V_per_m2": 0.13, "asymmetry": 0.0, "isotope": "67Zn", "quadrupole_coupling_size_MHz": 0.384, "highest_NQR_line_MHz": 0.115}, "Zn2": {"Vzz_1e21_V_per_m2": 0.31, "asymmetry": 0.0, "isotope": "67Zn", "quadrupole_coupling_size_MHz": 0.909, "highest_NQR_line_MHz": 0.273}}}, "ground_state": {"method": "r²SCAN", "program": "our DFT code", "energy_above_hull_meV_per_atom": 47, "magnetic_order": "none"}, "notes_on_the_results": {"notes": ["By Löwdin's projections, Nb's d orbitals hold 4.69 electrons, and dxy + dx²−y² − (dxz + dyz)/2 − dz² is +0.06, with z along the axis of Vzz. These counts move charge from anions to cations, so they compare only between sites with like neighbours, and to about 0.03 electron. A positive imbalance makes Vzz more positive, but uneven p orbitals, which aren't counted, often outweigh it.", "The gradient at Ni1 and Ni2 is less sure than the known error says. In our repeats of gradients over 0.3 × 10²¹ V/m² that passed our other checks, our DFT code's and VASP's sizes differed by over a quarter at 17 of 48 sites of Ni and 12 of 44 of Ir, against 4% of all others.", "At Ni1, Ni2, Zn1 and Zn2, a coarser mesh of k-points may change the gradient by up to a quarter, or by 0.04 × 10²¹ V/m² where it is small."]}, "run_times": {"this_property": ["Our DFT code, r²SCAN single point with electric field gradients (8 atoms, 4,000 k-points): 22 s on 16 vCPUs (AMD EPYC).", "Our DFT code, r²SCAN single point with electric field gradients (8 atoms, 2,048 k-points): 39 s on 4 vCPUs (AMD EPYC).", "Our DFT code, r²SCAN single point (8 atoms, 864 k-points): 31 s on 4 vCPUs (AMD EPYC).", "Together these used 11 vCPU-minutes."]}}